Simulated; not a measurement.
{"formula": "SrAl4O7", "space_group": "C2/c", "property": "point defect", "of": {"defect": "Ti on Al's site", "site": ["Al", "8f", 0.1685, 0.0867, 0.7942]}, "method": {"name": "HSE06 supercell at one k-point, with the atoms held where r²SCAN left them after a search in PBEsol, and corrected for its size", "program": "VASP 6.6.1, with our DFT code for the band gap and the permittivities, and pydefect 0.10.1 for the correction", "known_error": "Twenty donors' levels were 0.13 eV from measured ones on average, but the eight deeper than 0.1 eV were 0.3 off and the worst 1.2."}, "notes": ["Charges from +1 to −1 were calculated, in a supercell of 96 atoms whose images lie 10.6 Å apart. There, at one mean-value k-point, away from Γ, VASP relaxed twelve defect structures with PBEsol, and then, with r²SCAN, the best at each charge that the defect held. A relaxation stops, often at its first step in the second functional, once it is predicted to gain under 4 meV more in the first or 8 meV in the second, and that gain is counted. One that runs out of steps may have up to 50 meV left. The size correction (after Kumagai and Oba) uses a static permittivity of 5.8 to 9.1 by axis. Of two sites it is on the one that is lowest at a charge of +1, by 0.03 eV in PBEsol. Its other charges were started only there, and on another site its levels may differ.", "Where Ti has a partly filled d or f shell, its levels are less sure, since its structures and spins come from semilocal functionals, and a hybrid too can misplace such a shell.", "Only the nearest neighbours are listed, so longer bonds may be left out.", "The remaining notes are on the crystal's structure and ground state.", "The gap in r²SCAN is typically 20 to 30% too narrow, by our tests."], "caution": "Some of these results are doubtful; see the notes after them.", "values": {"host_band_gap_eV": 5.55, "stable_charges": [1, 0], "transition_levels": [{"charges": "+1/0", "above_valence_band_eV": 3.91, "below_conduction_band_eV": 1.64}]}, "structure": {"cell": {"a": 13.059, "b": 9.03, "c": 5.549, "beta": 106.18}, "sites": [["Sr", "4e", 0, 0.1894, 0.25], ["Al", "8f", 0.1215, 0.4402, 0.7654], ["Al", "8f", 0.1685, 0.0867, 0.7942], ["O", "4e", 0, 0.475, 0.25], ["O", "8f", 0.119, 0.0377, 0.045], ["O", "8f", 0.1249, 0.259, 0.6704], ["O", "8f", 0.1903, 0.445, 0.0971]], "relaxed_in": "r²SCAN", "starting_structure": "a measured one from the Crystallography Open Database"}, "ground_state": {"method": "r²SCAN", "program": "our DFT code", "energy_above_hull_meV_per_atom": 13, "magnetic_order": "none"}, "notes_on_the_results": {"notes": ["VASP then ran HSE06 on three of the defect's structures and on the perfect cell, with the atoms held. Those are the states that were stable in r²SCAN or might become so, with any other spin that lay lowest in PBEsol but that neither of the two could hold, and the hybrid hasn't tested any other charge. The valence-band top is the perfect cell's highest level, moved by r²SCAN's step from its k-point to the true top, and the gap of 5.5 eV is HSE06's by our DFT code.", "As the Fermi level rises through the gap, the defect's charge goes from +1 to 0. (+1/0) lies 3.91 eV above the valence-band top and 1.64 eV below the conduction-band bottom. No negative state was found to be stable in the gap.", "Counting from the valence-band top, the study from r²SCAN's energies, in the same gap, has (+1/0) at 4.18 eV.", "At a charge of +1, it has 4 O at 1.81 to 1.87 Å, where Al had 4 O at 1.73 to 1.80 Å. At a charge of 0, with one unpaired electron and 96% of the atoms' spin on one Ti, it has 4 O at 1.87 to 1.98 Å, where Al had 4 O at 1.73 to 1.80 Å.", "HSE06 often makes so wide a gap too narrow, by a few tenths of an eV or, in the widest, by over 2 eV, so levels may lie further from one edge or both than is given, and one just inside the true gap may be missed."]}, "run_times": {"this_property": ["Our DFT code, r²SCAN single point (24 atoms, 32 k-points): 7 s on 4 vCPUs (AMD EPYC 9R45).", "Our DFT code, HSE06 single point (24 atoms, 24 k-points): 47 s on 16 vCPUs (AMD EPYC).", "Our DFT code, r²SCAN single point with band energies (24 atoms, 60 k-points, bands at 4 k-points): 12 s on 4 vCPUs (AMD EPYC).", "Our DFT code, r²SCAN DFPT Γ-point phonons, permittivity and Born charges with their ground state (24 atoms, 32 k-points, further k-points of its own for the field's response): 2.1 min on 4 vCPUs (Intel Xeon 6975P-C).", "pydefect, finite-size charge corrections, 13 runs: 2 to 4 s each on 4 vCPUs, summing to 34 s.", "Its runs, timed or not, include those on the perfect crystal, and the semilocal search for the defect's structures."]}}